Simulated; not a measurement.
{"formula": "CaSeO4·2H2O", "space_group": "C2/c", "property": "spin–orbit splittings at the band edges", "method": {"name": "r²SCAN with spin–orbit coupling", "program": "dft", "known_error": "In our tests on 11 semiconductors with no atom heavier than tellurium, r²SCAN's split-off energies were typically 5% under the measured ones (in Carrier and Wei, arXiv:cond-mat/0403409), while its gaps are usually too narrow, and its spin splittings have had only one test against measurement (Sakano et al., arXiv:1205.3005)."}, "notes": ["The bands, and so the gap, were made self-consistent with spin–orbit coupling, with no atom moved.", "The crystal has an inversion, which with time reversal keeps every level twofold, so no band's spins are split.", "The remaining notes are on the crystal's structure and ground state.", "The gap in r²SCAN+rVV10 is typically 20 to 30% too narrow, by our tests."], "values": {"r²SCAN_gap_without_the_coupling_eV": 5.02, "r²SCAN_gap_with_the_coupling_eV": 5.02, "valence_top_at": "Γ", "conduction_bottom_at": "Γ", "valence_spin_splitting_meV": 0, "valence_spin_splitting_coefficient_α_eV_Å": 0, "conduction_spin_splitting_meV": 0, "conduction_spin_splitting_coefficient_α_eV_Å": 0}, "structure": {"cell": {"a": 6.472, "b": 15.383, "c": 5.78, "beta": 116.8}, "sites": [["Ca", "4e", 0, 0.1678, 0.25], ["H", "8f", 0.2447, 0.0038, 0.574], ["H", "8f", 0.2443, 0.4154, 0.2575], ["Se", "4e", 0, 0.6707, 0.25], ["O", "8f", 0.1, 0.2691, 0.5884], ["O", "8f", 0.2227, 0.0666, 0.567], ["O", "8f", 0.2253, 0.3882, 0.9417]], "relaxed_in": "r²SCAN+rVV10", "starting_structure": "a calculated one from the Materials Project"}, "ground_state": {"method": "r²SCAN+rVV10", "program": "dft", "energy_above_hull_meV_per_atom": 3, "magnetic_order": "none"}, "notes_on_the_results": {"notes": ["Without the coupling, neither edge is a threefold level that lies clear of the other bands, so no split-off energy is given."]}, "run_times": {"this_property": ["r²SCAN single point (24 atoms, 40 k-points): 10 s on 4 vCPUs (AMD EPYC).", "r²SCAN single point (24 atoms, 168 k-points): 10 s on 16 vCPUs (AMD EPYC).", "r²SCAN single point with band energies (24 atoms, 40 k-points, bands at 91 k-points): 9 s on 16 vCPUs (AMD EPYC).", "r²SCAN single point with band energies (24 atoms, 40 k-points, bands at 15 k-points): 13 s on 4 vCPUs (AMD EPYC).", "r²SCAN+SOC single point with band energies (24 atoms, 40 k-points, with a search for the band edges over many further k-points): 19 s on 16 vCPUs (AMD EPYC).", "Together these used 12 vCPU-minutes."]}}